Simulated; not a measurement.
{"formula": "LiAgTeCl6", "space_group": "P-31c", "property": "refractive index and optical absorption", "method": {"name": "r²SCAN+rVV10 by independent particles, moved to HSE06's gap, without excitons, local fields, phonons or spin–orbit coupling", "program": "dft", "known_error": "In our tests on 54 crystals with direct gaps over 1.2 eV, it missed the refractive index measured below the gap by 3% on average, while Abbe numbers were about a quarter too high, and absorption near the edge was often only half the measured."}, "notes": ["If p, d or f levels of Te form a band edge, spin–orbit coupling mixes them, which can brighten a weak or forbidden transition, though not one that parity forbids.", "The onsets share the error of HSE06's gap. In our tests on 80 compounds of Cu or Ag, HSE06 missed the measured gap by 0.35 eV on average, and was usually too narrow.", "Coordinates of k are in the reciprocal axes of the conventional cell.", "The remaining notes are on the crystal's structure and ground state.", "r²SCAN+rVV10 puts Cu's and Ag's filled d levels too high, so such a compound's gap is typically 1 to 2 eV too narrow, and can close.", "With spin–orbit coupling a gap in r²SCAN+rVV10 is usually too narrow, so it needn't be nearer the real one than the gap without."], "caution": "Some of these results are doubtful; see the notes after them.", "structure": {"cell": {"a": 6.435, "c": 11.926}, "sites": [["Li", "2c", "1/3", "2/3", 0.25], ["Ag", "2b", 0, 0, 0], ["Te", "2d", "2/3", "1/3", 0.25], ["Cl", "12i", -0.0023, 0.348, 0.628]], "relaxed_in": "r²SCAN+rVV10", "starting_structure": "a calculated one from the Alexandria database"}, "values": {"refractive_index_at_long_wavelengths": 2.22, "electronic_permittivity": 4.94, "refractive_index_at_589_nm": 2.38, "refractive_index_at_589_nm_by_polarisation": {"across c": 2.38, "along c": 2.39}, "birefringence_at_long_wavelengths": 0.003, "birefringence_at_589_nm": 0.016, "abbe_number": 9.2, "onset_of_direct_absorption_at_1_per_μm_eV": 3.29, "onset_above_band_gap_eV": 0.22, "onset_of_direct_absorption_at_10_per_μm_eV": 3.47, "direct_absorption_at_589_nm_per_μm": 0, "efficiency_of_an_ideal_solar_cell_0.5_μm_thick_by_direct_absorption_percent": 2.0}, "ground_state": {"method": "r²SCAN+rVV10", "program": "dft", "energy_above_hull_meV_per_atom": 13, "magnetic_order": "none"}, "notes_on_the_results": {"notes": ["Every transition is moved up by 0.70 eV, which makes the least direct gap 3.28 eV, as in HSE06. The band gap in HSE06 is 3.07 eV, and without phonons nothing is absorbed between the two.", "The transition across r²SCAN+rVV10's least direct gap, at a point near k = (0.43, 0.14, 0.27), is weak: its Kane energy 2|p|²/m is 0.07 eV, as a mean over polarisations (0.10 across c and 0.00 along c). The first transition at that point whose mean Kane energy is 1 eV or more lies 0.28 eV higher.", "The polarisations' onsets lie close together: their spread, from where one reaches 1 per μm to where all do, is 0.01 eV.", "Up to 10 eV, the mean ε₂, smoothed by 0.1 eV, has peaks of 8.3 at 3.7 eV and 5.4 at 5.5 eV.", "Sunlight (AM1.5G) offers 1.5 mA/cm² above the band gap of 3.07 eV, of which a film 500 nm thick on a mirror, with no reflection at its front, absorbs 0.8 by direct transitions. With only the radiative loss of a perfect absorber with that gap, a film's efficiency would be 2.0%.", "Spin–orbit coupling, which is left out, narrows the least direct gap by 0.21 eV, and may move the onsets by as much."]}, "run_times": {"this_property": ["HSE06 single point with band energies (18 atoms, 32 k-points, bands at 2 k-points): 50 s on 16 vCPUs (Intel Xeon).", "r²SCAN+rVV10 single point with independent-particle optics (18 atoms, 48 k-points, 159 bands, k·p interpolation between the k-points): 47 s on 4 vCPUs (Intel Xeon).", "r²SCAN+rVV10 single point with independent-particle optics (18 atoms, 48 k-points, 1 k-point for the optics, 36 empty bands): 30 s on 4 vCPUs (Intel Xeon).", "Together these used 18 vCPU-minutes."]}}